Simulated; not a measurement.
{"formula": "LaNi2Al2", "space_group": "Fddd", "property": "electric field gradients and quadrupole couplings", "method": {"name": "r²SCAN", "program": "our DFT code", "known_error": "In our tests on 74 crystals, 83 quadrupole couplings of various elements lay typically 10% from the measured ones, and within 25% four times in five, though small ones can be far off."}, "notes": ["The gradients are for atoms at rest. Vzz is the tensor's principal value of largest size. A coupling is the size of eQVzz/h, for the isotope's tabulated quadrupole moment Q (Stone, IAEA, INDC(NDS)-0833, 2021).", "The gradient at Ni is less sure than the known error says. In our repeats of gradients over 0.3 × 10²¹ V/m² that passed our other checks, our DFT code's and VASP's sizes differed by over a quarter at 17 of 48 sites of Ni and 12 of 44 of Ir, against 4% of all others."], "caution": "Some of these results are doubtful; see the notes after them.", "structure": {"origin_choice": 2, "cell": {"a": 5.222, "b": 10.713, "c": 12.853}, "sites": [["La", "8a", 0.125, 0.125, 0.125], ["Ni", "16g", 0.125, 0.125, 0.5227], ["Al", "16f", 0.125, 0.4345, 0.125]], "relaxed_in": "r²SCAN", "starting_structure": "a calculated one from the Alexandria database"}, "values": {"sites": {"La": {"Vzz_1e21_V_per_m2": -2.18, "asymmetry": 0.93, "isotope": "139La", "quadrupole_coupling_size_MHz": 10.8, "highest_NQR_line_MHz": 2.11}, "Ni": {"Vzz_1e21_V_per_m2": 4.95, "asymmetry": 0.76, "isotope": "61Ni", "quadrupole_coupling_size_MHz": 19.4, "highest_NQR_line_MHz": 10.6}, "Al": {"Vzz_1e21_V_per_m2": 2.7, "asymmetry": 0.36, "Vzz_axis": "at 84° to its shortest bond (to Ni)", "isotope": "27Al", "quadrupole_coupling_size_MHz": 9.56, "highest_NQR_line_MHz": 2.8}}}, "ground_state": {"method": "r²SCAN", "program": "our DFT code", "energy_above_hull_meV_per_atom": 76, "magnetic_order": "none"}, "notes_on_the_results": {"notes": ["By Löwdin's projections, Al's p orbital along the axis of Vzz holds 0.73 electrons, and the two across it 0.83 each on average. These counts move charge from anions to cations, so they compare only between sites with like neighbours, and to about 0.03 electron. In our tests an imbalance of under 0.2 electron followed the gradient poorly.", "At La and Ni, a coarser mesh of k-points may change the gradient by up to a quarter, or by 0.04 × 10²¹ V/m² where it is small.", "Where the asymmetry is near 1, Vzz's sign and axis say little."]}, "run_times": {"this_property": ["Our DFT code, r²SCAN single point with electric field gradients, 2 runs (10 atoms): 13 s (1,215 k-points) and 24 s (2,560 k-points) on 16 vCPUs (AMD EPYC).", "Our DFT code, r²SCAN single point (10 atoms, 500 k-points): 83 s on 4 vCPUs (Intel Xeon).", "Together these used 15 vCPU-minutes."]}}